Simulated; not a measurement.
{"material": "amorphous SiO₂/largely crystalline HfO₂ with an oxide layer of 50% Gd and 50% Zr", "family": "dipole layers between amorphous silica and largely crystalline hafnia", "design": {"dopant": "Gd", "codopant": "Zr", "share": 50}, "added_cations_1e14_per_cm2": {"Gd": 3.63, "Zr": 3.63}, "method": "Learned potentials made this structure. NEP89 quenched the two films, and PET-MAD relaxed them, and then, with every mass set to 25 u, melted the middle of the stack at 5000 K, held it at 3200 K for 4.5 ps, cooled it to 1400 K in 9 ps and then to 100 K, and relaxed it. r²SCAN in VASP at 420 eV (PAW, Γ point, dipole correction) then relaxed it for up to 12 steps, towards 0.12 eV/Å. Atoms tagged 0 stayed where the potentials put them, and those tagged 2 moved as one body. A threshold shift is the vacuum step of a blank, which is the same stack with a layer of HfO₂, less this stack's. The learned potential is poor for open 4f shells, so it melted Y in place of Gd, and only the DFT relaxation tells the two apart. There Gd is trivalent, with its 4f electrons held in the core, so their levels are left out of the gap. Our DFT code has no PAW file of Eu, Gd or Yb with 4f in the core, so VASP calculated these cells. The undoped ones are our DFT code's.", "check_against_measurements": "This method missed its check: for six elements, differences between mean shifts were 0.32 V off, where 0.25 was allowed and predicting no change gives 0.44. That supports a large change's direction, and not its size. The other quantities are unchecked. Measured with Gd alone, in other stacks: about −0.35 V from a cap of unknown dose, though +0.11 V without the gate's silicon overlayer (Caraveo-Frescas et al., Applied Physics Letters, 2012). No measured shift was compared for Zr.", "limits": "There is no silicon channel, gate metal or fixed charge, and the layer was put at the interface by hand. The potentials have no explicit long-range electrostatics. PET-MAD's energies favour large dipoles more than r²SCAN's do, so it probably exaggerates differences between layers. The slab's free faces can set its gap. The melt's height is fixed by an assumed volume for each oxide, which the added thickness mostly repeats.", "note": "This is one small glass. Its step scatters from glass to glass by 0.6 to 1.2 V, depending on the layer, so only the mean of many is a prediction. A state's shares are of its weight inside VASP's PAW spheres, and another division would give other shares.", "zero_of_the_shifts": "The blank only adds HfO₂ to HfO₂, which should shift nothing, yet its vacuum step lies 0.26 ± 0.05 V from that of the stack with no layer, for an unknown cause. So the zero of these shifts is unsure by about that much, and those from the blank were mostly more negative than the measured ones. This layer's mean shift is negative from the blank and positive from the stack with no layer, so the calculation doesn't show which way it moves a threshold.", "threshold_shift_of_all_cells_V": {"mean": -0.202, "standard_error": 0.063, "cells": 128, "mean_from_the_stack_with_no_layer": 0.063}, "r2SCAN": {"vacuum_step_hafnia_less_silica_eV": -1.223, "slab_gap_eV": 4.114, "highest_filled_state_shares": {"O": 0.91, "Si": 0.0, "Hf": 0.07, "Zr": 0.01, "Gd": 0.01}, "lowest_empty_state_shares": {"O": 0.14, "Si": 0.0, "Hf": 0.84, "Zr": 0.01, "Gd": 0.0}, "threshold_shift_V": -0.326, "largest_force_left_eV_per_angstrom": 0.397, "dopants": {"Gd": {"effective_coordination_number": 5.52, "oxygen_bond_angstrom": 2.327, "share_of_its_oxygens_on_Si": 0.3, "share_of_its_oxygens_on_Hf": 0.57}, "Zr": {"effective_coordination_number": 4.76, "oxygen_bond_angstrom": 2.073, "share_of_its_oxygens_on_Si": 0.43, "share_of_its_oxygens_on_Hf": 0.29}}, "Si_O_Si_bridges": 42, "oxygens_on_one_Si": 12, "O_O_bonds": 0}, "structure_from_the_learned_potentials": {"cell_angstrom": [10.5, 10.5, 29.0], "elements": "O O Si O O O O O O O Si O O O Si Si O O Si Si O O Si Si O O Si O Si Si O Si Si Si Si Si O Si Si O Si O Si O O O O O Si O O O O O O Si O O O O O O O Si O O Si O O O O O Hf O O Hf O O O O O Hf Hf Hf O Hf O O O O Hf O O O Hf O O Hf Hf O O O O O O O Hf O O O Hf Hf Hf O O O O O O O O Hf O O O Hf Hf Hf O Hf O Hf O O Hf O O O O Hf Hf Hf O O O O Zr Gd O O Gd O O Zr O O O O O Gd Zr O Zr O Gd O", "tags": "0101110100101101000010010111110001110000000001010000111101111101111110002112122122111122222122111122112112122111211221212211211212222112112212211111111111111111111111", "positions_angstrom": [[8.918, 8.432, 8.202], [3.039, 10.089, 12.104], [9.775, 1.052, 6.968], [7.092, 9.393, 9.767], [10.387, 7.551, 13.045], [5.066, 0.382, 10.634], [4.837, 8.443, 7.8], [9.276, 10.007, 13.075], [6.283, 1.078, 8.416], [0.777, 1.049, 6.381], [6.466, 8.699, 13.837], [5.702, 6.305, 5.372], [0.853, 0.195, 10.685], [4.758, 6.523, 9.767], [7.134, 6.383, 6.244], [2.079, 9.618, 10.881], [3.78, 4.45, 5.117], [2.109, 9.531, 5.256], [1.842, 8.138, 6.098], [5.511, 2.351, 7.77], [7.65, 7.924, 12.999], [2.535, 3.349, 7.07], [4.111, 5.93, 5.768], [7.747, 4.976, 9.889], [6.579, 3.515, 7.548], [9.226, 8.472, 10.911], [0.374, 1.506, 9.851], [3.08, 4.442, 9.654], [9.106, 8.508, 12.529], [8.24, 8.218, 9.661], [4.159, 5.885, 7.391], [8.142, 3.76, 7.27], [2.794, 3.078, 8.64], [1.172, 1.026, 15.364], [1.016, 6.854, 11.981], [10.046, 4.211, 11.544], [8.94, 2.442, 6.669], [2.239, 0.499, 5.954], [9.228, 8.556, 6.612], [8.087, 7.658, 5.842], [5.133, 6.892, 8.235], [8.111, 5.044, 6.244], [3.501, 2.99, 5.806], [4.367, 2.756, 8.839], [4.866, 2.257, 6.296], [10.4, 2.789, 10.78], [2.849, 6.98, 5.449], [6.18, 4.435, 10.031], [3.508, 9.333, 8.13], [3.264, 0.193, 7.236], [6.653, 6.576, 7.786], [2.259, 8.384, 7.666], [7.876, 6.6, 9.894], [2.228, 6.29, 12.83], [2.384, 1.042, 14.322], [4.57, 0.131, 12.152], [0.204, 7.961, 6.154], [0.284, 5.62, 11.112], [7.329, 1.498, 10.871], [5.384, 7.679, 14.541], [5.558, 9.544, 12.793], [4.632, 10.462, 16.137], [8.663, 4.085, 8.78], [6.542, 0.457, 9.939], [3.115, 9.617, 9.638], [8.398, 4.411, 11.306], [4.531, 4.972, 10.303], [1.74, 2.059, 9.183], [10.227, 4.158, 13.141], [9.102, 10.183, 6.359], [2.8, 1.732, 5.024], [9.939, 0.973, 8.588], [10.319, 7.958, 23.55], [6.727, 10.219, 18.2], [1.904, 1.548, 16.722], [6.818, 2.71, 23.552], [8.517, 5.153, 20.398], [1.572, 4.004, 23.924], [3.319, 1.235, 22.163], [5.207, 7.692, 19.964], [10.317, 9.21, 21.966], [3.319, 2.709, 23.55], [1.75, 1.1, 18.662], [8.332, 1.096, 18.515], [7.729, 2.158, 14.0], [1.656, 6.522, 18.396], [8.569, 1.565, 23.976], [3.319, 6.486, 22.164], [6.82, 6.485, 22.164], [8.567, 9.254, 23.924], [8.569, 5.373, 22.452], [8.864, 2.896, 19.255], [10.32, 6.488, 22.16], [1.568, 1.563, 23.974], [0.566, 7.945, 15.576], [6.49, 2.139, 19.004], [2.941, 3.844, 14.729], [10.265, 4.228, 19.831], [3.319, 7.959, 23.551], [5.068, 1.563, 23.976], [8.646, 4.513, 15.839], [1.286, 2.836, 19.565], [10.318, 1.236, 22.164], [3.5, 7.644, 18.022], [8.415, 10.409, 20.293], [5.069, 6.813, 23.976], [5.044, 6.276, 18.541], [6.818, 9.209, 21.968], [10.318, 3.96, 21.97], [8.334, 7.947, 19.129], [6.809, 9.056, 19.852], [5.041, 0.936, 17.959], [6.82, 7.958, 23.551], [1.697, 10.369, 20.319], [1.699, 7.777, 19.93], [5.064, 4.004, 23.925], [8.565, 4.005, 23.926], [3.293, 5.131, 18.275], [6.819, 1.236, 22.164], [0.872, 5.876, 15.756], [8.571, 6.813, 23.976], [5.069, 0.123, 22.451], [9.132, 7.674, 15.72], [3.314, 10.231, 18.302], [3.318, 3.959, 21.966], [3.161, 3.853, 19.839], [6.982, 3.901, 19.787], [1.567, 0.124, 22.449], [5.072, 4.81, 20.233], [5.068, 5.374, 22.452], [5.068, 9.253, 23.924], [8.567, 0.124, 22.451], [6.818, 3.958, 21.968], [0.623, 8.069, 17.579], [3.408, 8.969, 19.847], [1.567, 9.254, 23.922], [5.305, 2.411, 16.492], [10.287, 0.432, 18.414], [3.319, 9.208, 21.967], [10.319, 2.709, 23.552], [4.375, 8.511, 16.202], [1.568, 5.374, 22.452], [1.567, 6.813, 23.976], [4.598, 4.715, 11.895], [3.67, 2.175, 18.949], [5.054, 10.298, 20.296], [8.741, 0.497, 14.723], [10.303, 9.027, 19.639], [5.717, 3.868, 14.301], [10.338, 5.521, 18.331], [6.454, 2.982, 12.235], [6.719, 5.031, 18.158], [7.19, 9.756, 14.844], [10.5, 4.246, 15.058], [1.492, 8.119, 11.059], [5.952, 7.364, 17.159], [8.116, 1.527, 16.541], [2.678, 8.014, 15.402], [1.603, 5.219, 20.3], [3.917, 5.566, 13.831], [3.95, 2.191, 14.847], [4.764, 1.562, 12.971], [7.078, 3.17, 15.641], [10.492, 2.138, 15.064], [8.333, 6.6, 17.317], [0.268, 10.147, 15.406]]}, "structure_after_r2SCAN": {"cell_angstrom": [10.5, 10.5, 29.0], "elements": "O O Si O O O O O O O Si O O O Si Si O O Si Si O O Si Si O O Si O Si Si O Si Si Si Si Si O Si Si O Si O Si O O O O O Si O O O O O O Si O O O O O O O Si O O Si O O O O O Hf O O Hf O O O O O Hf Hf Hf O Hf O O O O Hf O O O Hf O O Hf Hf O O O O O O O Hf O O O Hf Hf Hf O O O O O O O O Hf O O O Hf Hf Hf O Hf O Hf O O Hf O O O O Hf Hf Hf O O O O Zr Gd O O Gd O O Zr O O O O O Gd Zr O Zr O Gd O", "tags": "0101110100101101000010010111110001110000000001010000111101111101111110002112122122111122222122111122112112122111211221212211211212222112112212211111111111111111111111", "positions_angstrom": [[8.918, 8.432, 8.202], [3.102, 9.762, 12.072], [9.775, 1.052, 6.968], [7.085, 9.335, 9.756], [10.437, 7.4, 12.902], [5.064, 0.307, 10.606], [4.837, 8.443, 7.8], [9.324, 9.855, 12.962], [6.283, 1.078, 8.416], [0.777, 1.049, 6.381], [6.522, 8.423, 13.676], [5.702, 6.305, 5.372], [0.902, 0.108, 10.673], [4.758, 6.515, 9.771], [7.134, 6.383, 6.244], [2.084, 9.479, 10.844], [3.78, 4.45, 5.117], [2.109, 9.531, 5.256], [1.842, 8.138, 6.098], [5.511, 2.351, 7.77], [7.716, 7.706, 12.797], [2.535, 3.349, 7.07], [4.111, 5.93, 5.768], [7.734, 4.937, 9.909], [6.579, 3.515, 7.548], [9.309, 8.412, 10.801], [0.411, 1.421, 9.839], [3.071, 4.44, 9.646], [9.157, 8.364, 12.409], [8.233, 8.165, 9.634], [4.159, 5.885, 7.391], [8.142, 3.76, 7.27], [2.794, 3.078, 8.64], [1.201, 0.518, 15.104], [0.989, 6.689, 11.782], [10.011, 4.08, 11.489], [8.94, 2.442, 6.669], [2.239, 0.499, 5.954], [9.228, 8.556, 6.612], [8.087, 7.658, 5.842], [5.133, 6.892, 8.235], [8.111, 5.044, 6.244], [3.501, 2.99, 5.806], [4.367, 2.756, 8.839], [4.866, 2.257, 6.296], [10.371, 2.666, 10.754], [2.849, 6.98, 5.449], [6.165, 4.42, 10.028], [3.508, 9.333, 8.13], [3.264, 0.193, 7.236], [6.653, 6.576, 7.786], [2.259, 8.384, 7.666], [7.871, 6.558, 9.895], [2.138, 6.015, 12.623], [2.32, 0.746, 13.986], [4.594, -0.094, 12.107], [0.204, 7.961, 6.154], [0.186, 5.487, 10.96], [7.326, 1.422, 10.863], [5.483, 7.339, 14.316], [5.646, 9.33, 12.659], [4.705, 9.828, 15.901], [8.663, 4.085, 8.78], [6.541, 0.398, 9.915], [3.115, 9.614, 9.619], [8.367, 4.316, 11.316], [4.528, 4.96, 10.314], [1.769, 2.029, 9.192], [10.311, 3.964, 13.066], [9.102, 10.183, 6.359], [2.8, 1.732, 5.024], [9.939, 0.973, 8.588], [10.287, 7.153, 23.161], [6.728, 9.481, 17.864], [2.075, 0.986, 16.422], [6.786, 1.906, 23.164], [8.471, 4.413, 20.006], [1.539, 3.199, 23.535], [3.286, 0.43, 21.774], [5.176, 6.913, 19.58], [10.285, 8.405, 21.578], [3.286, 1.904, 23.161], [1.73, 0.331, 18.31], [8.301, 0.371, 18.249], [7.589, 1.947, 13.937], [1.616, 5.779, 17.86], [8.537, 0.76, 23.588], [3.286, 5.681, 21.776], [6.788, 5.68, 21.775], [8.535, 8.449, 23.536], [8.537, 4.568, 22.063], [8.816, 2.142, 19.01], [10.287, 5.683, 21.772], [1.535, 0.758, 23.586], [0.614, 7.496, 15.272], [6.451, 1.352, 18.814], [2.605, 3.466, 14.658], [10.241, 3.489, 19.472], [3.287, 7.154, 23.163], [5.036, 0.758, 23.587], [8.718, 3.986, 15.648], [1.231, 2.101, 19.104], [10.286, 0.432, 21.775], [3.501, 6.846, 17.65], [8.381, 9.625, 19.946], [5.037, 6.008, 23.588], [4.99, 5.492, 18.16], [6.786, 8.404, 21.579], [10.286, 3.155, 21.581], [8.29, 7.186, 18.795], [6.772, 8.283, 19.487], [5.014, 0.206, 17.735], [6.788, 7.153, 23.162], [1.685, 9.591, 19.94], [1.697, 6.959, 19.516], [5.032, 3.199, 23.536], [8.533, 3.2, 23.538], [3.247, 4.344, 17.887], [6.787, 0.431, 21.776], [1.067, 5.396, 15.758], [8.539, 6.008, 23.588], [5.036, -0.682, 22.063], [9.255, 7.017, 15.377], [3.285, 9.407, 17.913], [3.286, 3.154, 21.578], [3.094, 3.095, 19.468], [6.954, 3.142, 19.44], [1.535, -0.682, 22.06], [5.048, 4.075, 19.83], [5.036, 4.568, 22.063], [5.036, 8.448, 23.536], [8.535, -0.681, 22.062], [6.786, 3.153, 21.58], [0.682, 7.506, 17.261], [3.35, 8.153, 19.48], [1.534, 8.449, 23.534], [5.16, 1.819, 16.402], [10.254, -0.254, 18.063], [3.286, 8.403, 21.578], [10.286, 1.904, 23.164], [4.414, 7.917, 15.986], [1.536, 4.569, 22.063], [1.535, 6.008, 23.588], [4.573, 4.627, 11.898], [3.6, 1.342, 18.752], [5.016, 9.514, 19.901], [8.64, 0.347, 14.538], [10.286, 8.246, 19.263], [5.46, 3.534, 14.432], [10.319, 4.785, 17.979], [6.356, 2.848, 12.231], [6.636, 4.114, 17.645], [7.278, 9.409, 14.724], [10.644, 3.776, 14.956], [1.504, 7.964, 10.901], [5.957, 6.601, 16.831], [7.992, 1.133, 16.404], [2.802, 7.329, 15.05], [1.567, 4.411, 19.96], [3.669, 5.342, 13.878], [3.789, 1.892, 14.786], [4.732, 1.311, 12.968], [6.896, 2.839, 15.734], [10.479, 1.638, 14.973], [8.313, 5.933, 16.925], [0.436, 9.588, 15.188]]}, "run_times": ["melt and quench of 2 cells with the learned potential PET-MAD, 64 runs (166 atoms): 2,068 to 4,930 s each on 4 vCPUs (AMD EPYC, Intel Xeon).", "r²SCAN relaxation in VASP, 128 runs (166 atoms): 1,004 to 11,550 s each on 16 vCPUs (AMD EPYC, Intel Xeon).", "HSE06 single point in VASP, 4 runs (166 atoms): 1,607 to 2,056 s each on 16 vCPUs (AMD EPYC, Intel Xeon)."]}